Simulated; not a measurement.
{"film": "amorphous In–Ga–Zn oxide (In:Ga:Zn = 10:1:1)", "defect": "one or two trapped holes", "series": "Trapped holes in amorphous In–Ga–Zn oxide (In:Ga:Zn = 10:1:1), from site to site", "method": "Plane-wave PAW DFT in our DFT code, at the one k-point (¼, ¼, ¼) and at the film's own fixed lattice. r²SCAN found the structures, with the middle of a smooth cutoff at 330 eV in the searches and then at 540 eV. HSE06, DD-PBE0 and HISS are single points at those structures, at 510 eV. DD-PBE0 has 1/ε∞ = 0.25 of exact exchange, by the film's calculated ε∞, and HISS is a double range-separated hybrid. An even number of electrons was relaxed without spin, and then tested for a lower magnetic state in r²SCAN, but not in the hybrids. \"HSE06, relaxed\" is no single point, but has each structure converged again in HSE06. At each charge DFT relaxed starting structures about the site. Where a first round of those gave a form of the wanted sort, with an even number of electrons, a learned potential proposed more. The lowest form of that sort was taken, which needn't be the lowest in the cell. Where hops were searched, it then settled, step by step, into any lower minimum that it reaches with its charge kept, either over less than 0.2 eV or, if that minimum is no hop away, by a way no higher than its lowest hop. The film wasn't annealed about it. No atom comes or goes, and charge 0 is the perfect film. At +2 two O are bonded, as a peroxide. The first starts lay within about 3.5 Å of the chosen O, and were followed wherever they relaxed to. At +1 one hole is trapped, within 4.2 Å of the chosen O, and may lie on other atoms. A single hole counts as trapped if two atoms have at least 0.45 of its spin in r²SCAN, by Hirshfeld's moments. r²SCAN tends to spread a hole, and to distort the film too little about it. It may find none where a hybrid would, and the hybrids' single points may bind one too weakly. That, or a missed form, would make the correlation energy U too low. So a hole was also relaxed in HSE06 directly, with the metals pushed back from one O near the defect, and the spin set there. It began from r²SCAN's lowest minimum, or from the form with no hole, and r²SCAN's starts may include its result. In \"HSE06, relaxed\", levels and comparisons between sites take the lower of the two forms, unless that hole went over 4.2 Å away. Where it's over 0.1 eV the lower, those comparisons leave out the other methods' values that involve this charge, as a film's means always do. They leave out those values in every method where HSE06's hole didn't stay at the defect, and r²SCAN's lies over 0.2 eV above one that spread or went elsewhere. A formation energy has the Fermi level at the same method's conduction edge and has Kumagai and Oba's correction for a charge's images. A level (q/q′) is the Fermi level at which those charges' lowest forms tie. Unless they say otherwise, levels are counted from the same method's conduction edge in the perfect cell, with its atoms at rest, so a positive one is in the band. The valence edge is that cell's highest filled level, and a level under it means that the holes would rather be in the band. Two charges' forms may lie at different places, and what is calculated from both then includes the energy of that move. The edges are from a 2×2×2 mesh through Γ. Electrons that spread over more than a quarter of the atoms are the band's, and give no value. Atoms' charges and spins, lengths and harmonic wavenumbers are r²SCAN's, the last with all but the defect's own atoms held. A free energy adds the ideal gases, those atoms' modes and an O₂'s spin states, less the chosen O's three modes for each O of the film that those atoms include or replace, and no other change in the film's vibrations or edges. To see whether the glass itself had relaxed, each of r²SCAN's forms was undone and relaxed, which can miss a gain. A form one hop away wasn't, and may include one. It's the end of a hop that was recorded, and others may end lower. In, Ga and Zn count as bonded to O, F or N within 2.65, 2.35 and 2.5 Å, and to Cl within 0.35 more. Two anions are bonded within 2.1 Å, or 2.3 with Cl. A metal's count of O leaves out an added O₂. Its bond to O is broken or made if it passes that length by 0.15 Å on both sides. Coordinates are in Å from the middle of the defect's anions, or from the O that has most of a lone hole, as are a form's distances to the chosen site and to other forms. The film's change leaves out any atom that is added or taken out, with its bonds.", "film's_making": "The film is modelled by 7 cubic, periodic and stoichiometric cells of 177 atoms, with no surface and no hydrogen of their own. A learned potential cooled each from a melt, at 30 K/ps from 1,900 to 700 K, at no pressure. Most compositions were cooled more slowly, but those like this one then tend to crystallise. 1 more of this film's cells was dropped for beginning to crystallise. r²SCAN relaxed the cells to zero pressure, though a cube keeps a shear stress of about 1 GPa, and aged them: it put a vacancy (neutral, and +2) or a proton at each O, or a hydride beside each metal atom, relaxed, undid that and relaxed again, and kept any form that was over 0.04 eV lower with no O–O or metal–metal bond. A wider search can still find lower ones. A sputtered or ALD film isn't made so, and its structure may differ.", "known_errors": "At 30 sites of ten such defects in three compositions, r²SCAN's search was repeated with up to twice the starts and other random shakes. Of their 55 forms, 51 kept their energy within 0.05 eV. The other four differed by 0.3 to 0.5 eV (20 to 35% of r²SCAN's mean gap), two each way, so a search can miss a lower form. In cells four times as large, relaxed again in r²SCAN at the lower cutoff and with no new search, 55 formation energies moved by 0.13 eV, and 39 levels by 0.12 (root mean squares; both about 9% of that gap). Those of charged added O, of two holes and of two trapped electrons moved by up to 0.5. One lone hole spread further there. At the same structures, 16 r²SCAN levels differed in VASP by 0.04 eV, and 47 formation energies by 0.08 (root mean squares; 3 and 6% of that gap). From each method's conduction edge, 27 two-electron levels of added O, and of N, F or Cl in an O's place, lay on average 0.60 eV higher in r²SCAN than in the RPA with G₀W₀'s edge, and 0.42 higher in HSE06 (20 and 14% of G₀W₀'s gap). DD-PBE0's and HISS's differed from the RPA's by 2 and 4% of it (root mean squares).", "lab_check": "No energy or level of this defect in an amorphous film was compared with a measurement, so those and their trends with composition are unchecked. We found no sound measured energy of a peroxide of In, Ga or Zn. In crystals, the enthalpies of making Li₂O₂, SrO₂ and BaO₂ from their metals' oxides and O₂ were compared with measured ones, at 298 K and with r²SCAN's harmonic modes. HSE06's were too high by 0.29 eV for each added O (a root mean square; 49% of their size), which misses our bar of 0.2 eV, DD-PBE0's by 49%, HISS's by 41% and r²SCAN's by 27%. HSE06's changes between metals were off by 17% of the measured changes, within our bar of 50%. In crystalline β-Ga₂O₃ a spin resonance is put down to a hole that traps itself on one O, though that is disputed. r²SCAN's search found none there, which is a miss. HSE06's direct relaxation was added after that, and so doesn't count, but traps one, with its level 0.14 eV (3% of the gap) over the valence edge. HSE06's gap of amorphous InGaZnO₄ is 21% under measured ones, and DD-PBE0's and HISS's are 8 to 9% over.", "cell": {"atoms": "In60 Ga6 Zn6 O105", "side_Å": 13.35, "film's_density_g/cm³": 6.57}, "site": "cell 5, site 112, an O that was chosen for having the largest share of its cell's highest filled level in r²SCAN", "that_O_in_the_perfect_film": {"its_metals_(and_how_many_O_each_has)": "Zn at 1.91 Å (5 O), In at 2.09 Å (6 O), In at 2.11 Å (6 O)", "Bader_charge_e": -1.27, "electron's_potential_energy_over_the_mean_at_O_eV": 0.65, "atoms_within_3.5_Å_of_it_xyz": "O 0.00 0.00 0.00; Zn -0.73 1.66 -0.60; In -1.04 -1.60 0.86; In 1.30 -0.93 -1.37; O 0.11 -0.78 2.60; O 0.20 -2.67 -0.76; O 0.32 0.07 -3.00; O -0.80 2.57 1.37; O 2.46 -1.72 0.40; In 2.13 -0.47 2.12; O -2.47 0.63 -1.71; O -2.69 -0.33 1.52; In -1.35 0.91 2.65; O 0.78 2.64 -1.49; O 2.94 1.14 1.16"}, "cell's_gap_eV": {"r²SCAN": 0.99, "HSE06": 2.01, "DD-PBE0": 2.7, "HISS": 2.91, "HSE06, relaxed": 2.12}, "calculated_static_permittivity_in_the_correction": 14.6, "charges": [{"charge": "+2", "starting_structures": "49, of which 1 shared their charge with a band, or had no bond to hold it", "it_is": "a peroxide ion", "bonds": ["O–O at 1.488 Å"], "its_anions": [{"atom": "O", "its_metals_(and_how_many_O_each_has)": "Zn at 1.93 Å (4 O), In at 2.23 Å (6 O)", "Bader_charge_e": -0.71}, {"atom": "O", "its_metals_(and_how_many_O_each_has)": "In at 2.19 Å (5 O), In at 2.31 Å (6 O)", "Bader_charge_e": -0.69}], "from_the_chosen_site_Å": 1.89, "film's_change": {"furthest_move": "O by 1.14 Å", "move_over_0.5_Å": "2 O", "bonds_broken": "2 In–O and 1 Zn–O", "bonds_made": "1 In–O"}, "atoms_within_3.5_Å_xyz": "O 0.61 -0.02 0.42; O -0.61 0.02 -0.42; Zn 1.09 1.85 0.59; In -2.34 0.17 0.91; In 0.42 -1.73 1.85; In -0.11 -0.31 -2.65; O 1.99 -0.01 -2.00; O -1.16 -0.44 2.60; O 1.74 -2.62 0.27; In 2.98 -1.10 -0.52; O -0.18 3.21 -0.23; O -0.79 -3.06 0.74; O -0.11 -2.41 -2.21; O -0.13 1.94 -2.77", "its_own_atoms'_wavenumbers_cm⁻¹": [847, 506, 449, 305, 210, 192], "formation_energy_eV": {"r²SCAN": 2.06, "HSE06": 2.24, "DD-PBE0": 2.85, "HISS": 3.09, "HSE06, relaxed": 2.28}, "of_which_the_images'_correction_in_r²SCAN_eV": 0.39}, {"charge": "+1", "starting_structures": "11, of which 9 spread the hole over many atoms", "atoms_with_at_least_0.1_of_the_hole's_spin": [{"atom": "O", "its_metals_(and_how_many_O_each_has)": "In at 2.17 Å (6 O), In at 2.24 Å (6 O), In at 2.27 Å (6 O)", "Bader_charge_e": -0.91, "spin": 0.65}, {"atom": "O", "its_metals_(and_how_many_O_each_has)": "In at 2.15 Å (5 O), In at 2.19 Å (6 O), In at 2.24 Å (5 O), In at 2.54 Å (6 O)", "Bader_charge_e": -1.2, "spin": 0.18, "from_the_first_Å": 2.53}], "from_the_chosen_site_Å": 2.84, "film's_change": {"furthest_move": "In by 0.50 Å", "bonds_broken": "1 In–O", "bonds_made": "1 In–O"}, "atoms_within_3.5_Å_xyz": "O 0.00 0.00 0.00; In 1.08 -1.12 1.51; In 1.63 1.53 -0.21; In -2.10 -0.41 -0.75; O 1.55 -1.94 -0.46; O -0.85 -0.27 -2.58; O 0.54 2.45 1.34; Zn -0.96 1.48 2.27; O -0.22 -0.18 2.88; In 0.98 -1.20 -2.50; O -2.70 0.43 1.12; O -1.96 2.01 -1.01; O 2.80 0.19 1.04; O 2.34 0.32 -1.92; O -2.06 -2.53 -0.31; O 0.61 2.91 -1.50", "formation_energy_eV": {"r²SCAN": 1.18, "HSE06": 1.52, "DD-PBE0": 1.83, "HISS": 1.99, "HSE06, relaxed": 1.52}, "of_which_the_images'_correction_in_r²SCAN_eV": 0.09, "the_hole_as_it_relaxed_in_HSE06_directly,_with_that_method's_lengths_and_spins": {"atoms_with_at_least_0.1_of_the_hole's_spin": [{"atom": "O", "its_metals_(and_how_many_O_each_has)": "Zn at 1.98 Å (5 O), In at 2.20 Å (6 O), In at 2.22 Å (6 O)", "spin": 0.76}], "from_the_chosen_site_Å": 0.12, "from_the_other_charges'_forms_Å": {"+2": 1.8}, "film's_change": {"furthest_move": "O by 0.19 Å"}, "formation_energy_eV": {"HSE06, relaxed": 1.61}}}], "between_the_charges'_forms_in_r²SCAN_Å": {"+2 and +1": 2.6}, "levels_from_the_conduction_edge_eV": {"(+2/0)": {"r²SCAN": -1.03, "HSE06": -1.12, "DD-PBE0": -1.42, "HISS": -1.55, "HSE06, relaxed": -1.14}, "(+2/+1)": {"r²SCAN": -0.88, "HSE06": -0.71, "DD-PBE0": -1.02, "HISS": -1.1, "HSE06, relaxed": -0.76}, "(+1/0)": {"r²SCAN": -1.18, "HSE06": -1.52, "DD-PBE0": -1.83, "HISS": -1.99, "HSE06, relaxed": -1.52}}, "those_levels_over_the_valence_edge_eV": {"(+2/0)": {"r²SCAN": -0.04, "HSE06": 0.89, "DD-PBE0": 1.27, "HISS": 1.37, "HSE06, relaxed": 0.98}, "(+2/+1)": {"r²SCAN": 0.11, "HSE06": 1.29, "DD-PBE0": 1.68, "HISS": 1.81, "HSE06, relaxed": 1.36}, "(+1/0)": {"r²SCAN": -0.18, "HSE06": 0.49, "DD-PBE0": 0.87, "HISS": 0.93, "HSE06, relaxed": 0.6}}, "correlation_energy_U,_the_second_electron's_level_less_the_first's_eV": {"r²SCAN": -0.29, "HSE06": -0.81, "DD-PBE0": -0.8, "HISS": -0.88, "HSE06, relaxed": -0.76}, "notes": ["At charge +1, r²SCAN's search also reached a form that is 0.11 eV lower, but isn't counted, as it spreads its hole over many atoms.", "In r²SCAN the level (+2/0) is under the valence edge, so that charge's holes would rather be in the band.", "In r²SCAN the level (+1/0) is under the valence edge, so that charge's holes would rather be in the band."], "note_on_the_runs": "A run of rough relaxations has up to four, with the time of all and the steps of the longest.", "run_times": ["rough r²SCAN relaxations of a search, in our DFT code, 26 runs (177 atoms): 112 to 1,913 s each on 4 vCPUs (AMD EPYC, Intel Xeon).", "relaxations with a learned potential, and not DFT (177 atoms): 7 s on one shared H100.", "r²SCAN relaxation and single point, in our DFT code, 2 runs (177 atoms): 470 to 742 s each on 8 vCPUs (AMD EPYC 9755).", "single points in HSE06, DD-PBE0, HISS, with the search for lower states, in our DFT code, 2 runs (177 atoms): 56 to 110 s each on one H100.", "HSE06 relaxation and single point, in our DFT code, 3 runs (177 atoms): 33 to 70 s each on one H100.", "r²SCAN force constants by finite differences, in our DFT code, 2 runs (177 atoms): 347 to 1,032 s each on 8 vCPUs (AMD EPYC 9755).", "r²SCAN relaxation and single point, in our DFT code (177 atoms): 12 s on one H200.", "rough r²SCAN relaxations of a search, in our DFT code (177 atoms): 34 s on 8 vCPUs (AMD EPYC).", "single points in HSE06, DD-PBE0, HISS, with the search for lower states, in our DFT code (177 atoms): 42 s on one H200.", "HSE06 relaxation and single point, in our DFT code (177 atoms): 22 s on one H200.", "single points in r²SCAN, HSE06, DD-PBE0, HISS, with the search for lower states, in our DFT code (177 atoms): 136 s on one H200.", "single points in HSE06, with the search for lower states, in our DFT code (177 atoms): 42 s on one H200."]}